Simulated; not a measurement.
{"material": "amorphous SiO₂/largely crystalline HfO₂ with an oxide layer of 75% Y and 25% Gd", "family": "dipole layers between amorphous silica and largely crystalline hafnia", "design": {"dopant": "Y", "codopant": "Gd", "share": 25}, "added_cations_1e14_per_cm2": {"Gd": 1.81, "Y": 5.44}, "method": "Learned potentials made this structure. NEP89 quenched the two films, and PET-MAD relaxed them, and then, with every mass set to 25 u, melted the middle of the stack at 5000 K, held it at 3200 K for 4.5 ps, cooled it to 1400 K in 9 ps and then to 100 K, and relaxed it. r²SCAN in VASP at 420 eV (PAW, Γ point, dipole correction) then relaxed it for up to 12 steps, towards 0.12 eV/Å. Atoms tagged 0 stayed where the potentials put them, and those tagged 2 moved as one body. A threshold shift is the vacuum step of a blank, which is the same stack with a layer of HfO₂, less this stack's. The learned potential is poor for open 4f shells, so it melted Y in place of Gd, and only the DFT relaxation tells the two apart. There Gd is trivalent, with its 4f electrons held in the core, so their levels are left out of the gap. Our DFT code has no PAW file of Eu, Gd or Yb with 4f in the core, so VASP calculated these cells. The undoped ones are our DFT code's.", "check_against_measurements": "This method missed its check: for six elements, differences between mean shifts were 0.32 V off, where 0.25 was allowed and predicting no change gives 0.44. That supports a large change's direction, and not its size. The other quantities are unchecked. Measured with Gd alone, in other stacks: about −0.35 V from a cap of unknown dose, though +0.11 V without the gate's silicon overlayer (Caraveo-Frescas et al., Applied Physics Letters, 2012). Measured with Y alone, in other stacks: −0.14 V for 0.1 nm of its oxide, and −0.22 V for 0.7 nm (Zheng et al., IEEE Transactions on Electron Devices, 2022).", "limits": "There is no silicon channel, gate metal or fixed charge, and the layer was put at the interface by hand. The potentials have no explicit long-range electrostatics. PET-MAD's energies favour large dipoles more than r²SCAN's do, so it probably exaggerates differences between layers. The slab's free faces can set its gap. The melt's height is fixed by an assumed volume for each oxide, which the added thickness mostly repeats.", "note": "This is one small glass. Its step scatters from glass to glass by 0.6 to 1.2 V, depending on the layer, so only the mean of many is a prediction. A state's shares are of its weight inside VASP's PAW spheres, and another division would give other shares.", "zero_of_the_shifts": "The blank only adds HfO₂ to HfO₂, which should shift nothing, yet its vacuum step lies 0.26 ± 0.05 V from that of the stack with no layer, for an unknown cause. So the zero of these shifts is unsure by about that much, and those from the blank were mostly more negative than the measured ones.", "threshold_shift_of_all_cells_V": {"mean": -0.417, "standard_error": 0.066, "cells": 128, "mean_from_the_stack_with_no_layer": -0.152}, "r2SCAN": {"vacuum_step_hafnia_less_silica_eV": -2.112, "slab_gap_eV": 3.485, "highest_filled_state_shares": {"Si": 0.0, "O": 0.96, "Hf": 0.0, "Gd": 0.01, "Y": 0.02}, "lowest_empty_state_shares": {"Si": 0.0, "O": 0.14, "Hf": 0.85, "Gd": 0.0, "Y": 0.01}, "threshold_shift_V": 1.491, "largest_force_left_eV_per_angstrom": 0.238, "dopants": {"Gd": {"effective_coordination_number": 4.5, "oxygen_bond_angstrom": 2.196, "share_of_its_oxygens_on_Si": 0.6, "share_of_its_oxygens_on_Hf": 0.4}, "Y": {"effective_coordination_number": 5.38, "oxygen_bond_angstrom": 2.305, "share_of_its_oxygens_on_Si": 0.48, "share_of_its_oxygens_on_Hf": 0.61}}, "Si_O_Si_bridges": 39, "oxygens_on_one_Si": 18, "O_O_bonds": 0}, "structure_from_the_learned_potentials": {"cell_angstrom": [10.5, 10.5, 30.0], "elements": "Si O O Si Si O O O O Si O O O Si O Si O Si O O O O Si O Si Si Si Si O O Si O O O Si Si Si Si O O O O Si O O O Si O O O O O O O O Si O O O O O O O O O Si O Si O Si O Si O O O Hf O O Hf O Hf Hf Hf O O Hf Hf O Hf O O O Hf O Hf O O O O O Hf Hf O O Hf O Hf O O O O O O Hf Hf O O Hf O O O O O Hf O Hf O O O Hf O Hf O O O Hf Hf O O Hf O O O O Gd Gd O O O O O Y O Y Y Y O Y O O O O O Y", "tags": "01111010111010101101110001110011001101001000010100111111110111100010000121221121212121122221121111212221221111211112212212112222221221121211212111111111111111111111", "positions_angstrom": [[6.169, 8.598, 8.859], [2.894, 10.447, 11.778], [10.156, 3.227, 10.129], [1.714, 9.428, 12.248], [7.679, 4.935, 14.906], [3.147, 6.063, 7.1], [9.163, 1.733, 13.7], [7.966, 6.501, 6.356], [5.551, 7.997, 10.245], [8.149, 7.331, 12.847], [0.076, 3.914, 12.855], [3.481, 0.656, 8.519], [5.033, 4.069, 10.673], [1.668, 5.991, 7.79], [6.852, 9.556, 11.989], [1.436, 3.488, 6.49], [4.991, 0.592, 13.283], [5.279, 10.462, 14.738], [7.749, 8.847, 9.05], [4.276, 9.111, 14.964], [5.036, 1.006, 10.593], [2.043, 8.776, 13.776], [9.06, 3.06, 6.836], [9.16, 4.525, 7.481], [2.323, 1.757, 8.707], [9.942, 4.333, 11.29], [3.533, 3.631, 10.982], [0.929, 7.139, 10.466], [2.502, 4.258, 5.477], [5.231, 5.897, 5.7], [8.868, 7.893, 9.753], [8.378, 4.486, 11.533], [0.892, 1.212, 9.229], [1.892, 6.64, 9.27], [5.82, 8.388, 11.806], [2.125, 5.364, 16.598], [6.396, 6.218, 6.844], [3.55, 8.078, 13.843], [6.425, 4.864, 7.781], [9.197, 1.808, 7.87], [8.474, 6.114, 13.96], [5.918, 7.503, 7.699], [6.14, 3.351, 7.204], [2.119, 2.193, 7.155], [5.834, 2.175, 8.273], [2.866, 2.929, 9.682], [3.899, 4.96, 6.127], [4.367, 8.397, 12.497], [10.445, 3.09, 5.896], [4.702, 3.563, 6.455], [3.451, 6.55, 14.233], [4.939, 1.055, 15.878], [0.186, 5.804, 11.079], [3.557, 2.476, 12.215], [1.844, 7.97, 11.49], [4.131, 0.964, 11.954], [0.775, 2.908, 15.1], [8.947, 0.866, 10.325], [7.493, 2.953, 6.321], [9.282, 10.455, 16.719], [8.406, 7.297, 11.214], [10.389, 8.358, 10.041], [9.01, 8.501, 13.514], [9.209, 6.753, 8.687], [0.376, 6.528, 6.869], [5.028, 0.92, 8.938], [0.347, 10.157, 12.333], [9.854, 1.72, 9.352], [5.696, 10.062, 8.438], [9.309, 6.097, 7.239], [1.32, 4.409, 7.85], [9.94, 3.021, 14.148], [7.342, 10.177, 22.705], [5.944, 7.796, 16.967], [2.088, 2.442, 24.47], [5.592, 3.813, 22.995], [5.636, 3.543, 20.915], [3.308, 6.217, 17.25], [3.844, 6.397, 24.098], [6.763, 5.397, 19.182], [2.092, 3.812, 22.997], [7.468, 9.037, 16.736], [9.091, 9.063, 22.998], [5.703, 9.353, 20.844], [5.595, 5.251, 24.521], [7.435, 9.922, 19.959], [1.844, 2.589, 16.847], [7.34, 7.651, 22.514], [0.344, 6.398, 24.098], [0.339, 7.65, 22.513], [9.092, 7.693, 24.471], [3.964, 4.935, 19.675], [3.428, 6.581, 20.591], [5.594, 0.002, 24.52], [0.642, 10.187, 17.332], [0.49, 9.789, 19.267], [1.118, 5.874, 15.432], [8.371, 1.466, 19.72], [2.089, 7.692, 24.473], [9.812, 6.59, 19.328], [2.091, 9.062, 22.999], [7.344, 6.398, 24.097], [3.837, 7.65, 22.514], [5.024, 1.2, 19.923], [0.342, 1.149, 24.095], [0.342, 10.176, 22.707], [0.292, 8.1, 20.367], [2.516, 1.049, 20.424], [3.963, 7.922, 19.349], [1.342, 8.497, 16.644], [0.338, 2.4, 22.511], [2.973, 4.112, 15.893], [7.79, 8.359, 18.786], [0.244, 4.738, 19.602], [7.416, 3.519, 19.979], [9.092, 0.001, 24.521], [3.835, 2.4, 22.512], [5.126, 1.283, 17.84], [0.344, 4.927, 22.708], [2.093, 0.0, 24.522], [1.732, 3.557, 20.643], [5.589, 2.443, 24.466], [6.504, 2.903, 18.116], [3.734, 2.82, 20.285], [2.095, 5.25, 24.523], [3.842, 1.149, 24.096], [9.089, 2.443, 24.467], [3.842, 4.926, 22.708], [5.59, 7.693, 24.469], [9.092, 3.814, 22.995], [6.767, 9.924, 15.046], [7.343, 1.15, 24.094], [3.841, 10.176, 22.708], [2.17, 8.814, 20.958], [8.888, 7.559, 16.518], [5.591, 9.064, 22.997], [3.823, 9.961, 20.166], [7.338, 2.402, 22.511], [3.858, 10.205, 18.186], [8.184, 6.298, 18.07], [9.093, 5.252, 24.521], [9.116, 9.178, 20.922], [7.343, 4.929, 22.705], [1.261, 4.58, 17.775], [6.411, 4.875, 11.984], [3.827, 8.309, 17.09], [6.442, 4.379, 14.073], [0.342, 1.926, 18.172], [3.625, 2.724, 18.147], [1.503, 6.307, 20.321], [6.498, 7.1, 12.684], [8.612, 1.979, 17.506], [9.277, 3.871, 20.852], [5.167, 4.889, 17.727], [0.021, 7.72, 15.047], [0.39, 1.389, 20.446], [2.026, 0.744, 16.417], [2.247, 4.654, 13.731], [8.898, 3.848, 15.159], [2.718, 4.804, 11.706], [9.013, 4.259, 18.398], [7.206, 5.346, 16.427], [6.87, 0.144, 17.988], [8.782, 0.12, 12.317]]}, "structure_after_r2SCAN": {"cell_angstrom": [10.5, 10.5, 30.0], "elements": "Si O O Si Si O O O O Si O O O Si O Si O Si O O O O Si O Si Si Si Si O O Si O O O Si Si Si Si O O O O Si O O O Si O O O O O O O O Si O O O O O O O O O Si O Si O Si O Si O O O Hf O O Hf O Hf Hf Hf O O Hf Hf O Hf O O O Hf O Hf O O O O O Hf Hf O O Hf O Hf O O O O O O Hf Hf O O Hf O O O O O Hf O Hf O O O Hf O Hf O O O Hf Hf O O Hf O O O O Gd Gd O O O O O Y O Y Y Y O Y O O O O O Y", "tags": "01111010111010101101110001110011001101001000010100111111110111100010000121221121212121122221121111212221221111211112212212112222221221121211212111111111111111111111", "positions_angstrom": [[6.169, 8.598, 8.859], [2.759, 10.617, 11.71], [10.158, 3.247, 10.068], [1.72, 9.491, 12.246], [7.686, 5.076, 14.76], [3.147, 6.063, 7.1], [9.305, 1.82, 13.71], [7.966, 6.501, 6.356], [5.603, 7.94, 10.234], [8.122, 7.431, 12.821], [0.046, 4.037, 12.742], [3.481, 0.656, 8.519], [5.038, 4.105, 10.553], [1.668, 5.991, 7.79], [6.855, 9.721, 11.823], [1.436, 3.488, 6.49], [4.966, 0.775, 13.146], [5.386, 10.687, 14.565], [7.749, 8.847, 9.05], [4.485, 9.27, 14.777], [4.988, 1.063, 10.565], [2.207, 8.902, 13.746], [9.06, 3.06, 6.836], [9.16, 4.525, 7.481], [2.323, 1.757, 8.707], [9.895, 4.379, 11.188], [3.526, 3.736, 10.88], [0.927, 7.176, 10.443], [2.502, 4.258, 5.477], [5.231, 5.897, 5.7], [8.865, 7.904, 9.739], [8.324, 4.482, 11.397], [0.892, 1.212, 9.229], [1.892, 6.64, 9.27], [5.849, 8.532, 11.734], [2.209, 5.752, 16.384], [6.396, 6.218, 6.844], [3.711, 8.218, 13.716], [6.425, 4.864, 7.781], [9.197, 1.808, 7.87], [8.507, 6.156, 13.784], [5.918, 7.503, 7.699], [6.14, 3.351, 7.204], [2.119, 2.193, 7.155], [5.834, 2.175, 8.273], [2.845, 2.968, 9.634], [3.899, 4.96, 6.127], [4.357, 8.634, 12.307], [10.445, 3.09, 5.896], [4.702, 3.563, 6.455], [3.646, 6.678, 14.042], [5.027, 1.263, 15.709], [0.143, 5.853, 11.012], [3.487, 2.622, 12.138], [1.806, 8.018, 11.503], [4.036, 1.104, 11.876], [0.829, 3.257, 14.991], [8.994, 0.868, 10.367], [7.493, 2.953, 6.321], [9.383, 10.811, 16.482], [8.358, 7.309, 11.195], [10.377, 8.393, 10.036], [8.879, 8.637, 13.51], [9.209, 6.753, 8.687], [0.376, 6.528, 6.869], [5.028, 0.92, 8.938], [0.293, 10.047, 12.573], [9.854, 1.72, 9.352], [5.696, 10.062, 8.438], [9.309, 6.097, 7.239], [1.32, 4.409, 7.85], [9.985, 3.186, 14.059], [7.438, 10.631, 22.402], [6.114, 8.127, 16.794], [2.184, 2.896, 24.167], [5.689, 4.267, 22.692], [5.736, 3.964, 20.636], [3.397, 6.6, 17.034], [3.94, 6.851, 23.795], [6.869, 5.763, 18.943], [2.188, 4.266, 22.694], [7.62, 9.382, 16.514], [9.188, 9.517, 22.694], [5.814, 9.807, 20.574], [5.691, 5.706, 24.218], [7.556, 10.337, 19.684], [1.972, 2.964, 16.678], [7.437, 8.105, 22.21], [0.44, 6.852, 23.795], [0.435, 8.104, 22.21], [9.188, 8.147, 24.168], [4.066, 5.35, 19.41], [3.533, 6.964, 20.341], [5.69, 0.456, 24.217], [0.742, 10.616, 17.097], [0.576, 10.218, 19.015], [1.196, 6.276, 15.224], [8.48, 1.855, 19.463], [2.185, 8.146, 24.17], [9.88, 6.982, 19.131], [2.187, 9.516, 22.696], [7.44, 6.852, 23.794], [3.933, 8.104, 22.211], [5.115, 1.633, 19.689], [0.438, 1.603, 23.792], [0.438, 10.63, 22.404], [0.387, 8.524, 20.078], [2.601, 1.51, 20.139], [4.097, 8.34, 19.174], [1.418, 8.896, 16.505], [0.434, 2.854, 22.208], [3.031, 4.478, 15.69], [7.951, 8.768, 18.546], [0.344, 5.178, 19.373], [7.518, 3.899, 19.71], [9.188, 0.455, 24.218], [3.932, 2.854, 22.209], [5.255, 1.663, 17.623], [0.44, 5.381, 22.405], [2.189, 0.455, 24.218], [1.861, 4.045, 20.411], [5.686, 2.897, 24.163], [6.632, 3.266, 17.866], [3.834, 3.253, 20.014], [2.191, 5.704, 24.219], [3.939, 1.603, 23.793], [9.185, 2.897, 24.164], [3.938, 5.38, 22.404], [5.686, 8.147, 24.166], [9.188, 4.268, 22.692], [6.918, 10.255, 14.808], [7.439, 1.604, 23.791], [3.938, 10.63, 22.404], [2.241, 9.283, 20.682], [8.989, 7.87, 16.302], [5.688, 9.518, 22.694], [3.914, 10.406, 19.946], [7.434, 2.856, 22.207], [3.944, 10.628, 17.997], [8.278, 6.669, 17.843], [9.189, 5.706, 24.218], [9.234, 9.625, 20.651], [7.439, 5.383, 22.402], [1.361, 4.975, 17.577], [6.378, 5.086, 11.817], [3.961, 8.704, 16.933], [6.444, 4.512, 13.936], [0.439, 2.306, 17.921], [3.775, 3.135, 17.889], [1.616, 6.767, 20.023], [6.465, 7.319, 12.733], [8.727, 2.428, 17.184], [9.366, 4.292, 20.581], [5.271, 5.272, 17.463], [0.159, 8.163, 14.85], [0.443, 1.765, 20.178], [2.156, 1.138, 16.196], [2.23, 4.9, 13.557], [8.862, 3.936, 15.077], [2.748, 4.967, 11.549], [9.137, 4.662, 18.136], [7.255, 5.633, 16.231], [6.964, 0.507, 17.745], [8.745, 0.221, 12.368]]}, "run_times": ["melt and quench of 2 cells with the learned potential PET-MAD, 64 runs (164 atoms): 2,762 to 4,802 s each on 4 vCPUs (AMD EPYC, Intel Xeon).", "r²SCAN relaxation in VASP, 128 runs (164 atoms): 996 to 7,577 s each on 16 vCPUs (AMD EPYC, Intel Xeon).", "HSE06 single point in VASP, 4 runs (164 atoms): 1,537 to 2,194 s each on 16 vCPUs (AMD EPYC, Intel Xeon)."]}